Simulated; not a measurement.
{"formula": "C2H8BrN", "space_group": "C2/c", "property": "band gap", "method": {"name": "HSE06, without phonons or spin–orbit coupling, but for the values that name the coupling", "program": "dft", "known_error": "In our tests on crystals of molecules or rare-gas atoms, HSE06's gap was 2 to 4.6 eV narrower than our G₀W₀'s and 3.8 narrower than one measured band gap, though 0.3 above one edge of absorption."}, "notes": ["Coordinates of k are in the reciprocal axes of the conventional cell."], "structure": {"cell": {"a": 13.714, "b": 5.362, "c": 13.204, "beta": 93.2}, "sites": [["C", "8f", 0.0669, 0.1734, 0.1373], ["C", "8f", 0.1354, 0.2131, 0.5675], ["H", "8f", -0.0049, 0.0877, 0.1401], ["H", "8f", 0.0632, 0.2978, 0.5661], ["H", "8f", 0.0745, 0.2609, 0.0638], ["H", "8f", 0.0783, 0.3094, 0.1981], ["H", "8f", 0.1465, 0.1195, 0.4959], ["H", "8f", 0.136, 0.1151, 0.719], ["H", "8f", 0.1916, 0.3538, 0.5826], ["H", "8f", 0.2115, 0.0532, 0.1515], ["N", "8f", 0.1419, 0.0249, 0.6498], ["Br", "8f", 0.1333, 0.3396, 0.8615]], "relaxed_in": "r²SCAN+rVV10", "starting_structure": "a measured one from the Crystallography Open Database"}, "values": {"band_gap_eV": 6.11, "gap_type": "indirect", "valence_top_at": "zone-boundary point k = (1, 0, 0)", "conduction_bottom_at": "Γ", "least_direct_gap_eV": 6.3, "least_direct_gap_at": "Γ", "band_gap_with_spin_orbit_eV": 6.04}, "ground_state": {"method": "r²SCAN+rVV10", "program": "dft", "energy_above_hull_meV_per_atom": 85, "band_gap_eV": 5.3, "magnetic_order": "none"}, "notes_on_the_results": {"notes": ["The gap with spin–orbit coupling is HSE06's, less the 0.07 eV that the coupling takes from the gap in r²SCAN on this structure.", "The remaining notes are on the crystal's structure and ground state.", "Another structure of this formula, one from the Materials Project in space group P2_1/m, made of separate Br and C₂H₈N groups whose atoms are bonded differently, lies 38 meV per atom below the crystal."]}, "run_times": {"this_property": ["HSE06 single point with band energies (48 atoms, 12 k-points, bands at 4 k-points): 18 s on 16 vCPUs (Intel Xeon).", "r²SCAN single point, 2 runs (48 atoms): 5 s (24 k-points) and 11 s (80 k-points) on 16 vCPUs (Intel Xeon).", "r²SCAN single point with band energies, 2 runs (48 atoms, 24 k-points): 10 s (bands at 29 k-points) and 12 s (bands at 52 k-points) on 16 vCPUs (Intel Xeon).", "r²SCAN+SOC single point with band energies (48 atoms, 24 k-points, with a search for the band edges over many further k-points): 37 s on 16 vCPUs (Intel Xeon).", "Together these used 25 vCPU-minutes.", "Of these, the runs added for a study of the band edges with spin–orbit coupling (methods run: r²SCAN, r²SCAN+SOC) used 20 vCPU-minutes.", "A calculation may also rest on runs that weren't added for it."]}}